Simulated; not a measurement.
{"formula": "PuPt2In7", "space_group": "I4/mmm", "property": "surface energy and work function", "of": {"face": "(0 0 1)", "terminations": ["2 In, with Pt at 1.67 Å beneath it as cut", "PuIn, with 2 In at 2.52 Å beneath it as cut"]}, "method": {"name": "r²SCAN on a slab", "program": "dft", "known_error": "In our r²SCAN tests on four faces of Fe and Ni, work functions were 0.25 to 1.0 eV too low, and Fe's mean surface energy matched measurement; other magnets' are untested."}, "notes": ["The slab was started in the crystal's magnetic order, and no other was tried at the face.", "Its f electrons can settle in other orbitals than the crystal's, which isn't checked directly. In our tests that moved a metal's surface energy by about 0.1 J/m², and made an oxide's far too high.", "The surface stress is rough: in our test on one face of a metal, it went from 0.8 to 1.9 N/m with the mesh and the thickness.", "The moments are sizes, for each element's outermost atoms, however deep those lie. Each is within a sphere whose radius is about 0.4 of its atom's shortest bond, so a change in that bond at the face changes the value by that alone.", "The cut breaks 19.6 In–In (3.39 Å) and 19.6 Pu–In (3.39 Å) bonds per nm², for the two new faces together.", "The slab's two sides differ, so its energy and stress are their means, and any pair of numbers is in the order of the terminations.", "The slab is bare and stoichiometric. A learned potential (PET-OMat) chose its cut and starting positions, from which r²SCAN relaxed it, with its middle held. A reconstruction may have been missed, and no other thickness was tried.", "The values leave out spin–orbit coupling.", "The remaining notes are on the crystal's structure and ground state.", "A partly filled 5f shell has several states in r²SCAN, and a calculation can end in one that is up to 0.1 eV per atom above the lowest, with another gap and another ranking of the magnetic orders. In our tests, r²SCAN's volumes for metals with moments on plutonium ran from 6% too small to 10% too large.", "The ground state's moments on plutonium are the spins alone, without the orbital moments that spin–orbit coupling brings. The real moments on plutonium, and their order, may be quite different, and in many such metals they vanish.", "DFT can miss strong correlation in the 5f bands of plutonium, so the real states at the Fermi level may be quite different.", "r²SCAN can give a metal moments that are too large, or that the real one lacks, and can choose the wrong order."], "structure": {"cell": {"a": 4.521, "c": 23.063}, "sites": [["Pu", "2a", 0, 0, 0], ["Pt", "4e", 0, 0, 0.3183], ["In", "2b", 0, 0, 0.5], ["In", "4d", 0, 0.5, 0.25], ["In", "8g", 0, 0.5, 0.1094]], "relaxed_in": "r²SCAN", "starting_structure": "a calculated one from the Materials Project", "slab": {"atoms": 20, "thickness_A": 11.5, "surface_cell": {"a": 6.4, "b": 6.39, "gamma": 90.0}}}, "values": {"mean_surface_energy_J_per_m2": 0.82, "work_function_eV": [3.72, 2.82], "mean_tensile_surface_stress_averaged_over_directions_N_per_m": -0.3, "outer_atoms_move_out_from_slab_middle_A": [{"In": -0.16}, {"Pu": -0.05, "In": -0.31}], "moment_within_spheres_of_topmost_atoms_μB": [{"Pu": 5.47}, {"Pu": 5.47}], "their_moment_within_spheres_in_the_crystal_μB": [{"Pu": 5.27}, {"Pu": 5.27}]}, "ground_state": {"method": "r²SCAN", "program": "dft", "energy_above_hull_meV_per_atom": 87, "magnetic_order": "antiferromagnetic"}, "notes_on_the_results": {"notes": ["Relaxing forms new In–In bonds of 3.08 Å in place of severed ones.", "The remaining notes are on the crystal's structure and ground state.", "Another structure of this formula, in space group I4/mmm too but with its atoms arranged differently, lies 73 meV per atom below the crystal."]}, "run_times": {"this_property": ["The learned potential PET-OMat, first guess at the structure, which DFT may not use (20 atoms): 8 s on 4 vCPUs (AMD EPYC).", "The learned potential PET-OMat, screening and relaxations of candidate slabs, 3 runs (at most 96 atoms): from 52 s (1 face) to 3.2 min (11 faces) on 16 vCPUs, summing to 5.9 min.", "r²SCAN relaxation in a fixed cell, with its SCF unconverged, 4 runs (spin-polarised, cell with vacuum): from 13 min (20 atoms, 36 k-points) to 3.4 h (60 atoms, 12 k-points) on 16 vCPUs (Intel Xeon), summing to 8.7 h.", "r²SCAN relaxation in a fixed cell, with its SCF unconverged, 4 runs (60 atoms, 16 k-points, spin-polarised, cell with vacuum): 56 min to 3.4 h each on 32 vCPUs (Intel Xeon), summing to 7.8 h.", "r²SCAN relaxation in a fixed cell (20 atoms, 36 k-points, spin-polarised, cell with vacuum, 4 steps): 53 min on 32 vCPUs (Intel Xeon).", "r²SCAN single point, with its SCF unconverged (20 atoms, 81 k-points, spin-polarised, cell with vacuum): 55 min on 16 vCPUs (Intel Xeon).", "r²SCAN single point (20 atoms, 81 k-points, spin-polarised, cell with vacuum): 87 min on 32 vCPUs (Intel Xeon).", "r²SCAN single point (20 atoms, 486 k-points, spin-polarised): 6.7 min on 16 vCPUs (Intel Xeon).", "r²SCAN relaxation in a fixed cell, out of memory, 4 runs (60 atoms, spin-polarised, cell with vacuum): from 4 s (12 k-points) to 8 s (16 k-points) on 32 vCPUs (Intel Xeon), summing to 23 s.", "r²SCAN relaxation in a fixed cell, unfinished (60 atoms, 12 k-points, spin-polarised, cell with vacuum): 5.1 h on 16 vCPUs (Intel Xeon).", "Together these used 563 vCPU-hours.", "These runs were for 5 cuts of its faces together."]}}